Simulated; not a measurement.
{"material": "amorphous BeSiO₃ on GaN", "family": "amorphous insulators on GaN and silicon carbide", "design": {"channel": "GaN", "host": "Si", "guest": "Be", "share": 0.5, "nitrogen": 0}, "what": "one periodic stack of amorphous BeSiO₃ and GaN(0001), with two interfaces", "formula": "Be27Ga120H18N120O90Si27", "method": "Quenched from the melt with the learned potential PET-MAD, and partly relaxed in r²SCAN with the channel's inner planes held. The barriers use this stack's line-up, HSE06 edges for the channel, and dielectric-dependent PBE0 edges for the vibrating glass. The channel is two mirrored halves, whose backs are capped with hydrogen and face each other across a gap.", "check_against_measurements": {"summary": "Barriers for holes were compared with 18 photoemission values from three groups, mostly of simple oxides on GaN. A change of insulator within one group's values was 0.63 eV off, against 1.03 eV for predicting no change, but among the metal oxides alone it was hardly better than predicting no change. Barriers for electrons failed the same check (1.6 eV off, no better than no change), and oxynitrides, the interface's own dipole and the other properties are unchecked.", "properties": {"barrier for holes": {"bar": "missed, with an error in a change of 0.63 eV, where 0.5 was allowed and predicting no change gives 1.03", "least_change_taken_as_resolved": "0.65 eV"}}, "failed": {"barrier for electrons": "an error in a change of 1.63 eV, against a bar of 0.50 and 1.60 for predicting no change"}}, "known_limit": "Against 12 measured cases on GaN and SiC, ten of this method's conduction edges were within about 0.8 eV, as often high as low. MgO's was about 3 eV too low, and that of an oxide of Al and Ti 1.5 eV too high. So a change in the barrier for electrons between insulators was no better than predicting none.", "caveats": ["By our own rule, a cell is partly crystallised if its cations' strongest Bragg peak is over half a perfect crystal's. Glassy ones have 0.15 to 0.4 of it, and some lie between.", "The hybrid's gaps of these glasses can miss those of real films by about 2 eV either way. Silica's is 9.9 eV against a measured 8.9 (Afanas'ev and Stesmans, 2000), and MgO's barriers on GaN are 2.3 eV for holes and 0.1 for electrons, against a measured 1.2 and 2.8 (Supardan and colleagues, 2019)."], "against_photoemission": "This very pair wasn't compared. In the check's SiO₂ on GaN, the barrier for holes is within 0.1 eV of the median of 2 series of measurements (whose values span 1.2 eV). This design may miss by another amount.", "quench_ps": 13.8, "partly_crystallised": false, "strongest_bragg_peak_of_the_cations": 0.171, "barriers_ev": {"electrons": 3.508, "holes": 2.324}, "r2scan_gap_at_one_k_point_ev": 2.023, "largest_force_left_ev_angstrom": 0.095, "structure_from_learned_potential": {"lattice_angstrom": [[9.567, 5.524, 0.0], [-9.567, 5.524, 0.0], [0.0, 0.0, 47.438]], "sites_fractional": [["Ga", 0.0046, 0.502, 0.5909], ["Ga", 0.1687, 0.838, 0.5923], ["Ga", 0.9902, 0.9991, 0.5946], ["Ga", 0.1647, 0.3327, 0.5901], ["Ga", 0.3321, 0.6678, 0.591], ["Ga", 0.3306, 0.1636, 0.5928], ["Ga", 0.4915, 0.4942, 0.5909], ["Ga", 0.6653, 0.8339, 0.5906], ["Ga", 0.5015, 0.9984, 0.5889], ["Ga", 0.6608, 0.3257, 0.5885], ["Ga", 0.8194, 0.6507, 0.5939], ["Ga", 0.8298, 0.1695, 0.5905], ["N", 0.168, 0.6733, 0.5775], ["N", 0.333, 0.9999, 0.5778], ["N", 0.1611, 0.1615, 0.5793], ["N", 0.331, 0.5018, 0.5775], ["N", 0.4987, 0.8297, 0.5768], ["N", 0.493, 0.3291, 0.5766], ["N", 0.662, 0.6635, 0.5786], ["N", 0.8299, 0.0017, 0.5777], ["N", 0.6645, 0.1644, 0.5753], ["N", 0.8335, 0.4955, 0.5781], ["N", 0.9925, 0.8281, 0.5821], ["N", 0.9992, 0.3331, 0.5773], ["Ga", 0.1673, 0.668, 0.5366], ["Ga", 0.3332, 0.0002, 0.5367], ["Ga", 0.1658, 0.1654, 0.5375], ["Ga", 0.3335, 0.5007, 0.5365], ["Ga", 0.5, 0.8327, 0.5362], ["Ga", 0.4984, 0.3322, 0.5362], ["Ga", 0.6662, 0.6662, 0.5371], ["Ga", 0.8332, 0.0006, 0.5368], ["Ga", 0.6668, 0.1665, 0.5354], ["Ga", 0.834, 0.4998, 0.5369], ["Ga", 0.9987, 0.8326, 0.5383], ["Ga", 0.9998, 0.3334, 0.5365], ["N", 0.0, 0.5, 0.5232], ["N", 0.1667, 0.8333, 0.5232], ["N", 0.0, 0.0, 0.5232], ["N", 0.1667, 0.3333, 0.5232], ["N", 0.3333, 0.6667, 0.5232], ["N", 0.3333, 0.1667, 0.5232], ["N", 0.5, 0.5, 0.5232], ["N", 0.6667, 0.8333, 0.5232], ["N", 0.5, 0.0, 0.5232], ["N", 0.6667, 0.3333, 0.5232], ["N", 0.8333, 0.6667, 0.5232], ["N", 0.8333, 0.1667, 0.5232], ["Ga", 0.0, 0.5, 0.482], ["Ga", 0.1667, 0.8333, 0.482], ["Ga", 0.0, 0.0, 0.482], ["Ga", 0.1667, 0.3333, 0.482], ["Ga", 0.3333, 0.6667, 0.482], ["Ga", 0.3333, 0.1667, 0.482], ["Ga", 0.5, 0.5, 0.482], ["Ga", 0.6667, 0.8333, 0.482], ["Ga", 0.5, 0.0, 0.482], ["Ga", 0.6667, 0.3333, 0.482], ["Ga", 0.8333, 0.6667, 0.482], ["Ga", 0.8333, 0.1667, 0.482], ["N", 0.1667, 0.6667, 0.4685], ["N", 0.3333, 1.0, 0.4685], ["N", 0.1667, 0.1667, 0.4685], ["N", 0.3333, 0.5, 0.4685], ["N", 0.5, 0.8333, 0.4685], ["N", 0.5, 0.3333, 0.4685], ["N", 0.6667, 0.6667, 0.4685], ["N", 0.8333, 1.0, 0.4685], ["N", 0.6667, 0.1667, 0.4685], ["N", 0.8333, 0.5, 0.4685], ["N", 0.0, 0.8333, 0.4685], ["N", 1.0, 0.3333, 0.4685], ["Ga", 0.1667, 0.6667, 0.4272], ["Ga", 0.3333, 1.0, 0.4272], ["Ga", 0.1667, 0.1667, 0.4272], ["Ga", 0.3333, 0.5, 0.4272], ["Ga", 0.5, 0.8333, 0.4272], ["Ga", 0.5, 0.3333, 0.4272], ["Ga", 0.6667, 0.6667, 0.4272], ["Ga", 0.8333, 1.0, 0.4272], ["Ga", 0.6667, 0.1667, 0.4272], ["Ga", 0.8333, 0.5, 0.4272], ["Ga", 0.0, 0.8333, 0.4272], ["Ga", 1.0, 0.3333, 0.4272], ["N", 0.0, 0.5, 0.4137], ["N", 0.1667, 0.8333, 0.4137], ["N", 0.0, 0.0, 0.4137], ["N", 0.1667, 0.3333, 0.4137], ["N", 0.3333, 0.6667, 0.4137], ["N", 0.3333, 0.1667, 0.4137], ["N", 0.5, 0.5, 0.4137], ["N", 0.6667, 0.8333, 0.4137], ["N", 0.5, 0.0, 0.4137], ["N", 0.6667, 0.3333, 0.4137], ["N", 0.8333, 0.6667, 0.4137], ["N", 0.8333, 0.1667, 0.4137], ["Ga", 0.0, 0.5, 0.3725], ["Ga", 0.1667, 0.8333, 0.3725], ["Ga", 0.0, 0.0, 0.3725], ["Ga", 0.1667, 0.3333, 0.3725], ["Ga", 0.3333, 0.6667, 0.3725], ["Ga", 0.3333, 0.1667, 0.3725], ["Ga", 0.5, 0.5, 0.3725], ["Ga", 0.6667, 0.8333, 0.3725], ["Ga", 0.5, 0.0, 0.3725], ["Ga", 0.6667, 0.3333, 0.3725], ["Ga", 0.8333, 0.6667, 0.3725], ["Ga", 0.8333, 0.1667, 0.3725], ["N", 0.1667, 0.6667, 0.359], ["N", 0.3333, 1.0, 0.359], ["N", 0.1667, 0.1667, 0.359], ["N", 0.3333, 0.5, 0.359], ["N", 0.5, 0.8333, 0.359], ["N", 0.5, 0.3333, 0.359], ["N", 0.6667, 0.6667, 0.359], ["N", 0.8333, 1.0, 0.359], ["N", 0.6667, 0.1667, 0.359], ["N", 0.8333, 0.5, 0.359], ["N", 0.0, 0.8333, 0.359], ["N", 1.0, 0.3333, 0.359], ["H", 0.3333, 1.0, 0.3375], ["H", 0.1667, 0.1667, 0.3375], ["H", 0.3333, 0.5, 0.3375], ["H", 0.5, 0.8333, 0.3375], ["H", 0.6667, 0.6667, 0.3375], ["H", 0.6667, 0.1667, 0.3375], ["H", 0.8333, 0.5, 0.3375], ["H", 0.0, 0.8333, 0.3375], ["H", 1.0, 0.3333, 0.3375], ["Ga", 0.9999, 0.5045, 0.0013], ["Ga", 0.1854, 0.8407, 0.0003], ["Ga", 0.0054, 0.0052, 0.002], ["Ga", 0.165, 0.3354, 0.999], ["Ga", 0.3354, 0.6695, 0.0025], ["Ga", 0.3318, 0.1711, 0.9989], ["Ga", 0.4984, 0.5017, 0.9995], ["Ga", 0.6748, 0.8368, 0.9995], ["Ga", 0.4813, 0.9918, 0.9998], ["Ga", 0.6694, 0.3377, 0.999], ["Ga", 0.8373, 0.6693, 0.0018], ["Ga", 0.8263, 0.1607, 0.9997], ["N", 0.1697, 0.6683, 0.0147], ["N", 0.3332, 0.0116, 0.0162], ["N", 0.1694, 0.1746, 0.014], ["N", 0.3339, 0.5013, 0.014], ["N", 0.5064, 0.8369, 0.0124], ["N", 0.5017, 0.3378, 0.012], ["N", 0.6664, 0.6672, 0.0129], ["N", 0.8341, 0.9992, 0.0153], ["N", 0.6572, 0.1626, 0.0114], ["N", 0.8324, 0.5015, 0.0154], ["N", 0.0098, 0.8357, 0.0121], ["N", 0.9953, 0.3321, 0.0121], ["Ga", 0.1666, 0.6669, 0.0554], ["Ga", 0.3335, 0.0018, 0.0558], ["Ga", 0.168, 0.1683, 0.0547], ["Ga", 0.3332, 0.4993, 0.0549], ["Ga", 0.5021, 0.8347, 0.0545], ["Ga", 0.5001, 0.3334, 0.0539], ["Ga", 0.666, 0.6665, 0.0546], ["Ga", 0.8332, 0.9999, 0.0553], ["Ga", 0.6651, 0.1663, 0.0537], ["Ga", 0.8328, 0.4997, 0.0554], ["Ga", 0.0021, 0.8338, 0.0543], ["Ga", 0.9995, 0.3328, 0.0541], ["N", 0.0, 0.5, 0.0682], ["N", 0.1667, 0.8333, 0.0682], ["N", 0.0, 0.0, 0.0682], ["N", 0.1667, 0.3333, 0.0682], ["N", 0.3333, 0.6667, 0.0682], ["N", 0.3333, 0.1667, 0.0682], ["N", 0.5, 0.5, 0.0682], ["N", 0.6667, 0.8333, 0.0682], ["N", 0.5, 0.0, 0.0682], ["N", 0.6667, 0.3333, 0.0682], ["N", 0.8333, 0.6667, 0.0682], ["N", 0.8333, 0.1667, 0.0682], ["Ga", 0.0, 0.5, 0.1095], ["Ga", 0.1667, 0.8333, 0.1095], ["Ga", 0.0, 0.0, 0.1095], ["Ga", 0.1667, 0.3333, 0.1095], ["Ga", 0.3333, 0.6667, 0.1095], ["Ga", 0.3333, 0.1667, 0.1095], ["Ga", 0.5, 0.5, 0.1095], ["Ga", 0.6667, 0.8333, 0.1095], ["Ga", 0.5, 0.0, 0.1095], ["Ga", 0.6667, 0.3333, 0.1095], ["Ga", 0.8333, 0.6667, 0.1095], ["Ga", 0.8333, 0.1667, 0.1095], ["N", 0.1667, 0.6667, 0.123], ["N", 0.3333, 1.0, 0.123], ["N", 0.1667, 0.1667, 0.123], ["N", 0.3333, 0.5, 0.123], ["N", 0.5, 0.8333, 0.123], ["N", 0.5, 0.3333, 0.123], ["N", 0.6667, 0.6667, 0.123], ["N", 0.8333, 1.0, 0.123], ["N", 0.6667, 0.1667, 0.123], ["N", 0.8333, 0.5, 0.123], ["N", 0.0, 0.8333, 0.123], ["N", 1.0, 0.3333, 0.123], ["Ga", 0.1667, 0.6667, 0.1642], ["Ga", 0.3333, 1.0, 0.1642], ["Ga", 0.1667, 0.1667, 0.1642], ["Ga", 0.3333, 0.5, 0.1642], ["Ga", 0.5, 0.8333, 0.1642], ["Ga", 0.5, 0.3333, 0.1642], ["Ga", 0.6667, 0.6667, 0.1642], ["Ga", 0.8333, 1.0, 0.1642], ["Ga", 0.6667, 0.1667, 0.1642], ["Ga", 0.8333, 0.5, 0.1642], ["Ga", 0.0, 0.8333, 0.1642], ["Ga", 1.0, 0.3333, 0.1642], ["N", 0.0, 0.5, 0.1777], ["N", 0.1667, 0.8333, 0.1777], ["N", 0.0, 0.0, 0.1777], ["N", 0.1667, 0.3333, 0.1777], ["N", 0.3333, 0.6667, 0.1777], ["N", 0.3333, 0.1667, 0.1777], ["N", 0.5, 0.5, 0.1777], ["N", 0.6667, 0.8333, 0.1777], ["N", 0.5, 0.0, 0.1777], ["N", 0.6667, 0.3333, 0.1777], ["N", 0.8333, 0.6667, 0.1777], ["N", 0.8333, 0.1667, 0.1777], ["Ga", 0.0, 0.5, 0.219], ["Ga", 0.1667, 0.8333, 0.219], ["Ga", 0.0, 0.0, 0.219], ["Ga", 0.1667, 0.3333, 0.219], ["Ga", 0.3333, 0.6667, 0.219], ["Ga", 0.3333, 0.1667, 0.219], ["Ga", 0.5, 0.5, 0.219], ["Ga", 0.6667, 0.8333, 0.219], ["Ga", 0.5, 0.0, 0.219], ["Ga", 0.6667, 0.3333, 0.219], ["Ga", 0.8333, 0.6667, 0.219], ["Ga", 0.8333, 0.1667, 0.219], ["N", 0.1667, 0.6667, 0.2325], ["N", 0.3333, 1.0, 0.2325], ["N", 0.1667, 0.1667, 0.2325], ["N", 0.3333, 0.5, 0.2325], ["N", 0.5, 0.8333, 0.2325], ["N", 0.5, 0.3333, 0.2325], ["N", 0.6667, 0.6667, 0.2325], ["N", 0.8333, 1.0, 0.2325], ["N", 0.6667, 0.1667, 0.2325], ["N", 0.8333, 0.5, 0.2325], ["N", 0.0, 0.8333, 0.2325], ["N", 1.0, 0.3333, 0.2325], ["H", 0.3333, 1.0, 0.254], ["H", 0.1667, 0.1667, 0.254], ["H", 0.3333, 0.5, 0.254], ["H", 0.5, 0.8333, 0.254], ["H", 0.6667, 0.6667, 0.254], ["H", 0.6667, 0.1667, 0.254], ["H", 0.8333, 0.5, 0.254], ["H", 0.0, 0.8333, 0.254], ["H", 1.0, 0.3333, 0.254], ["O", 0.5905, 0.4275, 0.7506], ["O", 0.3851, 0.4605, 0.7707], ["O", 0.0736, 0.5319, 0.6273], ["Be", 0.9088, 0.7247, 0.856], ["Be", 0.3457, 0.6642, 0.6648], ["O", 0.1676, 0.1183, 0.9151], ["Si", 0.216, 0.0938, 0.7613], ["O", 0.1264, 0.9681, 0.7391], ["O", 0.483, 0.8146, 0.6717], ["Si", 0.7626, 0.5474, 0.807], ["O", 0.195, 0.6569, 0.6728], ["O", 0.7487, 0.5692, 0.6294], ["O", 0.9037, 0.2079, 0.717], ["O", 0.9098, 0.2045, 0.7738], ["O", 0.5764, 0.2551, 0.8712], ["O", 0.18, 0.3869, 0.7111], ["O", 0.0008, 0.7084, 0.8768], ["Be", 0.4641, 0.9699, 0.7375], ["Be", 0.7279, 0.7058, 0.945], ["Si", 0.3275, 0.5168, 0.9491], ["Si", 0.1866, 0.9161, 0.7139], ["Si", 0.0224, 0.3519, 0.7031], ["O", 0.6563, 0.13, 0.833], ["O", 0.3639, 0.6866, 0.865], ["O", 0.3432, 0.9628, 0.7223], ["O", 0.8412, 0.4351, 0.8704], ["Be", 0.6435, 0.1684, 0.6357], ["O", 0.7021, 0.3931, 0.8257], ["Si", 0.531, 0.1112, 0.8555], ["Be", 0.6994, 0.6505, 0.8871], ["Si", 0.05, 0.0886, 0.8122], ["Si", 0.8519, 0.0052, 0.951], ["O", 0.3722, 0.0665, 0.9141], ["Si", 0.5526, 0.1334, 0.6898], ["O", 0.3476, 0.5241, 0.6684], ["Si", 0.5119, 0.8315, 0.7828], ["Si", 0.0406, 0.1317, 0.9024], ["O", 0.2018, 0.8406, 0.634], ["O", 0.526, 0.8465, 0.8182], ["Si", 0.277, 0.9928, 0.6518], ["Si", 0.3128, 0.5308, 0.788], ["O", 0.8647, 0.5375, 0.918], ["O", 0.9956, 0.0618, 0.8711], ["Si", 0.4756, 0.3281, 0.7275], ["Si", 0.6903, 0.4106, 0.8611], ["Be", 0.6053, 0.427, 0.6327], ["O", 0.3197, 0.0909, 0.7855], ["Si", 0.7996, 0.8934, 0.6509], ["O", 0.5403, 0.0047, 0.6266], ["O", 0.5626, 0.7978, 0.9014], ["O", 0.9941, 0.5559, 0.9651], ["O", 0.911, 0.3599, 0.8147], ["Be", 0.3967, 0.9577, 0.904], ["O", 0.6092, 0.2895, 0.6263], ["O", 0.7595, 0.7037, 0.7413], ["Be", 0.8928, 0.0577, 0.7043], ["Si", 0.8468, 0.5228, 0.9511], ["O", 0.6559, 0.8426, 0.6304], ["O", 0.9917, 0.3319, 0.6685], ["O", 0.3217, 0.1562, 0.9615], ["Si", 0.3109, 0.4067, 0.6925], ["Si", 0.05, 0.622, 0.6906], ["O", 0.8316, 0.9812, 0.7355], ["O", 0.3629, 0.6903, 0.7783], ["O", 0.8076, 0.2119, 0.6269], ["O", 0.4017, 0.3034, 0.8231], ["O", 0.6059, 0.536, 0.8025], ["O", 0.8135, 0.7883, 0.8696], ["O", 0.711, 0.3798, 0.9616], ["Be", 0.6479, 0.9827, 0.8321], ["Be", 0.1515, 0.1219, 0.6783], ["O", 0.7203, 0.9614, 0.8585], ["O", 0.8098, 0.7698, 0.6651], ["O", 0.0903, 0.7513, 0.7116], ["O", 0.5408, 0.2469, 0.7094], ["O", 0.3242, 0.2188, 0.7403], ["Be", 0.5271, 0.4791, 0.774], ["O", 0.3299, 0.8822, 0.9717], ["O", 0.9941, 0.0274, 0.9649], ["Be", 0.7653, 0.2899, 0.8227], ["O", 0.927, 0.6018, 0.6704], ["O", 0.2735, 0.275, 0.6714], ["O", 0.6908, 0.2021, 0.6702], ["O", 0.6562, 0.6188, 0.9186], ["O", 0.2757, 0.1016, 0.6298], ["O", 0.8218, 0.5475, 0.7766], ["O", 0.816, 0.6521, 0.9621], ["Be", 0.512, 0.8568, 0.6383], ["O", 0.6454, 0.5227, 0.8678], ["O", 0.4741, 0.5204, 0.9587], ["Si", 0.602, 0.8931, 0.6948], ["Be", 0.8817, 0.135, 0.7467], ["Si", 0.9612, 0.5608, 0.89], ["Be", 0.7491, 0.5707, 0.7523], ["Be", 0.3273, 0.785, 0.9487], ["O", 0.466, 0.4336, 0.6285], ["O", 0.4303, 0.333, 0.919], ["O", 0.0771, 0.2892, 0.901], ["O", 0.6434, 0.8133, 0.7734], ["O", 0.8854, 0.0299, 0.9178], ["O", 0.3927, 0.0609, 0.8371], ["O", 0.339, 0.6607, 0.9623], ["O", 0.1807, 0.36, 0.6284], ["Si", 0.7149, 0.8183, 0.743], ["Be", 0.1383, 0.4395, 0.9012], ["O", 0.4506, 0.4364, 0.7088], ["O", 0.0577, 0.2341, 0.8196], ["O", 0.1853, 0.9859, 0.6811], ["O", 0.5915, 0.7894, 0.7193], ["O", 0.0077, 0.4863, 0.7107], ["Si", 0.0034, 0.3127, 0.7978], ["Be", 0.4629, 0.4587, 0.8205], ["O", 0.0198, 0.0861, 0.6901], ["O", 0.384, 0.552, 0.8204], ["O", 0.5124, 0.9561, 0.766], ["O", 0.3422, 0.8026, 0.916], ["O", 0.727, 0.838, 0.9593], ["Be", 0.4216, 0.6935, 0.8361], ["Be", 0.8331, 0.6499, 0.6572], ["Si", 0.3259, 0.1382, 0.8188], ["O", 0.5798, 0.0203, 0.7095], ["O", 0.8665, 0.6678, 0.8269], ["Be", 0.6139, 0.9256, 0.8832], ["O", 0.9335, 0.9929, 0.6316], ["O", 0.7562, 0.9702, 0.6786], ["O", 0.0909, 0.5404, 0.8965], ["O", 0.3195, 0.5476, 0.9146], ["Be", 0.5307, 0.4749, 0.9286], ["O", 0.1464, 0.4478, 0.7863], ["Be", 0.3212, 0.3912, 0.6441], ["Si", 0.3953, 0.7063, 0.8978], ["Si", 0.3256, 0.1711, 0.9275], ["O", 0.4256, 0.0509, 0.668], ["Be", 0.0859, 0.4106, 0.6416], ["O", 0.7923, 0.102, 0.9631], ["Be", 0.1897, 0.6848, 0.6399], ["Si", 0.8584, 0.9407, 0.8564], ["O", 0.1645, 0.0657, 0.8287], ["O", 0.3522, 0.7131, 0.6298], ["Be", 0.839, 0.2463, 0.6578], ["O", 0.0906, 0.0977, 0.7785], ["O", 0.8967, 0.9599, 0.8226], ["O", 0.5152, 0.9932, 0.8789], ["O", 0.193, 0.3821, 0.961]]}, "structure_after_r2scan": {"lattice_angstrom": [[9.567, 5.524, 0.0], [-9.567, 5.524, 0.0], [0.0, 0.0, 47.438]], "sites_fractional": [["Ga", 0.006, 0.5008, 0.5911], ["Ga", 0.1701, 0.8361, 0.5926], ["Ga", 0.992, 0.9978, 0.5945], ["Ga", 0.1667, 0.3316, 0.5904], ["Ga", 0.3343, 0.6668, 0.5912], ["Ga", 0.3318, 0.1613, 0.5931], ["Ga", 0.4931, 0.4925, 0.5911], ["Ga", 0.6673, 0.8325, 0.5908], ["Ga", 0.5035, 0.9975, 0.5893], ["Ga", 0.6626, 0.3246, 0.5889], ["Ga", 0.821, 0.6493, 0.5938], ["Ga", 0.8318, 0.1686, 0.5907], ["N", 0.1699, 0.6719, 0.5776], ["N", 0.3344, 0.9979, 0.578], ["N", 0.1631, 0.1605, 0.5794], ["N", 0.3328, 0.5006, 0.5776], ["N", 0.501, 0.8292, 0.5769], ["N", 0.4944, 0.3273, 0.5768], ["N", 0.6631, 0.662, 0.5788], ["N", 0.8313, 0.0006, 0.5778], ["N", 0.666, 0.1634, 0.5755], ["N", 0.8348, 0.4939, 0.5781], ["N", 0.9943, 0.8268, 0.5821], ["N", 0.0013, 0.3325, 0.5774], ["Ga", 0.1674, 0.668, 0.5368], ["Ga", 0.3334, 0.0001, 0.5369], ["Ga", 0.1659, 0.1654, 0.5377], ["Ga", 0.3336, 0.5007, 0.5366], ["Ga", 0.5002, 0.8326, 0.5364], ["Ga", 0.4984, 0.3321, 0.5364], ["Ga", 0.6662, 0.6661, 0.5373], ["Ga", 0.8333, 0.0006, 0.5369], ["Ga", 0.6669, 0.1664, 0.5356], ["Ga", 0.834, 0.4997, 0.5369], ["Ga", 0.9987, 0.8325, 0.5384], ["Ga", 0.9999, 0.3332, 0.5367], ["N", 0.0, 0.5, 0.5232], ["N", 0.1667, 0.8333, 0.5232], ["N", 0.0, 0.0, 0.5232], ["N", 0.1667, 0.3333, 0.5232], ["N", 0.3333, 0.6667, 0.5232], ["N", 0.3333, 0.1667, 0.5232], ["N", 0.5, 0.5, 0.5232], ["N", 0.6667, 0.8333, 0.5232], ["N", 0.5, 0.0, 0.5232], ["N", 0.6667, 0.3333, 0.5232], ["N", 0.8333, 0.6667, 0.5232], ["N", 0.8333, 0.1667, 0.5232], ["Ga", 0.0, 0.5, 0.482], ["Ga", 0.1667, 0.8333, 0.482], ["Ga", 0.0, 0.0, 0.482], ["Ga", 0.1667, 0.3333, 0.482], ["Ga", 0.3333, 0.6667, 0.482], ["Ga", 0.3333, 0.1667, 0.482], ["Ga", 0.5, 0.5, 0.482], ["Ga", 0.6667, 0.8333, 0.482], ["Ga", 0.5, 0.0, 0.482], ["Ga", 0.6667, 0.3333, 0.482], ["Ga", 0.8333, 0.6667, 0.482], ["Ga", 0.8333, 0.1667, 0.482], ["N", 0.1667, 0.6667, 0.4685], ["N", 0.3333, 1.0, 0.4685], ["N", 0.1667, 0.1667, 0.4685], ["N", 0.3333, 0.5, 0.4685], ["N", 0.5, 0.8333, 0.4685], ["N", 0.5, 0.3333, 0.4685], ["N", 0.6667, 0.6667, 0.4685], ["N", 0.8333, 1.0, 0.4685], ["N", 0.6667, 0.1667, 0.4685], ["N", 0.8333, 0.5, 0.4685], ["N", 0.0, 0.8333, 0.4685], ["N", 1.0, 0.3333, 0.4685], ["Ga", 0.1667, 0.6667, 0.4272], ["Ga", 0.3333, 1.0, 0.4272], ["Ga", 0.1667, 0.1667, 0.4272], ["Ga", 0.3333, 0.5, 0.4272], ["Ga", 0.5, 0.8333, 0.4272], ["Ga", 0.5, 0.3333, 0.4272], ["Ga", 0.6667, 0.6667, 0.4272], ["Ga", 0.8333, 1.0, 0.4272], ["Ga", 0.6667, 0.1667, 0.4272], ["Ga", 0.8333, 0.5, 0.4272], ["Ga", 0.0, 0.8333, 0.4272], ["Ga", 1.0, 0.3333, 0.4272], ["N", 0.0, 0.5, 0.4137], ["N", 0.1667, 0.8333, 0.4137], ["N", 0.0, 0.0, 0.4137], ["N", 0.1667, 0.3333, 0.4137], ["N", 0.3333, 0.6667, 0.4137], ["N", 0.3333, 0.1667, 0.4137], ["N", 0.5, 0.5, 0.4137], ["N", 0.6667, 0.8333, 0.4137], ["N", 0.5, 0.0, 0.4137], ["N", 0.6667, 0.3333, 0.4137], ["N", 0.8333, 0.6667, 0.4137], ["N", 0.8333, 0.1667, 0.4137], ["Ga", 0.0, 0.5, 0.3725], ["Ga", 0.1667, 0.8333, 0.3725], ["Ga", 0.0, 0.0, 0.3725], ["Ga", 0.1667, 0.3333, 0.3725], ["Ga", 0.3333, 0.6667, 0.3725], ["Ga", 0.3333, 0.1667, 0.3725], ["Ga", 0.5, 0.5, 0.3725], ["Ga", 0.6667, 0.8333, 0.3725], ["Ga", 0.5, 0.0, 0.3725], ["Ga", 0.6667, 0.3333, 0.3725], ["Ga", 0.8333, 0.6667, 0.3725], ["Ga", 0.8333, 0.1667, 0.3725], ["N", 0.1667, 0.6667, 0.359], ["N", 0.3333, 1.0, 0.359], ["N", 0.1667, 0.1667, 0.359], ["N", 0.3333, 0.5, 0.359], ["N", 0.5, 0.8333, 0.359], ["N", 0.5, 0.3333, 0.359], ["N", 0.6667, 0.6667, 0.359], ["N", 0.8333, 1.0, 0.359], ["N", 0.6667, 0.1667, 0.359], ["N", 0.8333, 0.5, 0.359], ["N", 0.0, 0.8333, 0.359], ["N", 1.0, 0.3333, 0.359], ["H", 0.3333, 1.0, 0.3375], ["H", 0.1667, 0.1667, 0.3375], ["H", 0.3333, 0.5, 0.3375], ["H", 0.5, 0.8333, 0.3375], ["H", 0.6667, 0.6667, 0.3375], ["H", 0.6667, 0.1667, 0.3375], ["H", 0.8333, 0.5, 0.3375], ["H", 0.0, 0.8333, 0.3375], ["H", 1.0, 0.3333, 0.3375], ["Ga", 0.0008, 0.5059, 0.0012], ["Ga", 0.186, 0.8419, 0.9999], ["Ga", 0.006, 0.0061, 0.0018], ["Ga", 0.1656, 0.336, 0.9989], ["Ga", 0.3357, 0.67, 0.0023], ["Ga", 0.3325, 0.1708, 0.9987], ["Ga", 0.4991, 0.5024, 0.9996], ["Ga", 0.6753, 0.8375, 0.9995], ["Ga", 0.4823, 0.9926, 0.9994], ["Ga", 0.6703, 0.3388, 0.9988], ["Ga", 0.8382, 0.6703, 0.0016], ["Ga", 0.8267, 0.1613, 0.9995], ["N", 0.1706, 0.6698, 0.0146], ["N", 0.3341, 0.0116, 0.0161], ["N", 0.1704, 0.1752, 0.0138], ["N", 0.3344, 0.5021, 0.014], ["N", 0.5068, 0.8374, 0.0124], ["N", 0.5023, 0.3383, 0.0119], ["N", 0.6674, 0.6682, 0.0129], ["N", 0.8346, 0.9999, 0.0152], ["N", 0.6581, 0.1637, 0.0113], ["N", 0.8332, 0.5027, 0.0153], ["N", 0.0104, 0.8368, 0.012], ["N", 0.9959, 0.3331, 0.0119], ["Ga", 0.1667, 0.6671, 0.0553], ["Ga", 0.3335, 0.0019, 0.0557], ["Ga", 0.1681, 0.1685, 0.0545], ["Ga", 0.3333, 0.4994, 0.0548], ["Ga", 0.5021, 0.8348, 0.0544], ["Ga", 0.5002, 0.3336, 0.0537], ["Ga", 0.6661, 0.6666, 0.0545], ["Ga", 0.8331, 0.9999, 0.0553], ["Ga", 0.665, 0.1662, 0.0535], ["Ga", 0.8328, 0.4998, 0.0553], ["Ga", 0.0022, 0.8339, 0.0542], ["Ga", 0.9996, 0.3328, 0.0539], ["N", 0.0, 0.5, 0.0682], ["N", 0.1667, 0.8333, 0.0682], ["N", 0.0, 0.0, 0.0682], ["N", 0.1667, 0.3333, 0.0682], ["N", 0.3333, 0.6667, 0.0682], ["N", 0.3333, 0.1667, 0.0682], ["N", 0.5, 0.5, 0.0682], ["N", 0.6667, 0.8333, 0.0682], ["N", 0.5, 0.0, 0.0682], ["N", 0.6667, 0.3333, 0.0682], ["N", 0.8333, 0.6667, 0.0682], ["N", 0.8333, 0.1667, 0.0682], ["Ga", 0.0, 0.5, 0.1095], ["Ga", 0.1667, 0.8333, 0.1095], ["Ga", 0.0, 0.0, 0.1095], ["Ga", 0.1667, 0.3333, 0.1095], ["Ga", 0.3333, 0.6667, 0.1095], ["Ga", 0.3333, 0.1667, 0.1095], ["Ga", 0.5, 0.5, 0.1095], ["Ga", 0.6667, 0.8333, 0.1095], ["Ga", 0.5, 0.0, 0.1095], ["Ga", 0.6667, 0.3333, 0.1095], ["Ga", 0.8333, 0.6667, 0.1095], ["Ga", 0.8333, 0.1667, 0.1095], ["N", 0.1667, 0.6667, 0.123], ["N", 0.3333, 1.0, 0.123], ["N", 0.1667, 0.1667, 0.123], ["N", 0.3333, 0.5, 0.123], ["N", 0.5, 0.8333, 0.123], ["N", 0.5, 0.3333, 0.123], ["N", 0.6667, 0.6667, 0.123], ["N", 0.8333, 1.0, 0.123], ["N", 0.6667, 0.1667, 0.123], ["N", 0.8333, 0.5, 0.123], ["N", 0.0, 0.8333, 0.123], ["N", 1.0, 0.3333, 0.123], ["Ga", 0.1667, 0.6667, 0.1642], ["Ga", 0.3333, 1.0, 0.1642], ["Ga", 0.1667, 0.1667, 0.1642], ["Ga", 0.3333, 0.5, 0.1642], ["Ga", 0.5, 0.8333, 0.1642], ["Ga", 0.5, 0.3333, 0.1642], ["Ga", 0.6667, 0.6667, 0.1642], ["Ga", 0.8333, 1.0, 0.1642], ["Ga", 0.6667, 0.1667, 0.1642], ["Ga", 0.8333, 0.5, 0.1642], ["Ga", 0.0, 0.8333, 0.1642], ["Ga", 1.0, 0.3333, 0.1642], ["N", 0.0, 0.5, 0.1777], ["N", 0.1667, 0.8333, 0.1777], ["N", 0.0, 0.0, 0.1777], ["N", 0.1667, 0.3333, 0.1777], ["N", 0.3333, 0.6667, 0.1777], ["N", 0.3333, 0.1667, 0.1777], ["N", 0.5, 0.5, 0.1777], ["N", 0.6667, 0.8333, 0.1777], ["N", 0.5, 0.0, 0.1777], ["N", 0.6667, 0.3333, 0.1777], ["N", 0.8333, 0.6667, 0.1777], ["N", 0.8333, 0.1667, 0.1777], ["Ga", 0.0, 0.5, 0.219], ["Ga", 0.1667, 0.8333, 0.219], ["Ga", 0.0, 0.0, 0.219], ["Ga", 0.1667, 0.3333, 0.219], ["Ga", 0.3333, 0.6667, 0.219], ["Ga", 0.3333, 0.1667, 0.219], ["Ga", 0.5, 0.5, 0.219], ["Ga", 0.6667, 0.8333, 0.219], ["Ga", 0.5, 0.0, 0.219], ["Ga", 0.6667, 0.3333, 0.219], ["Ga", 0.8333, 0.6667, 0.219], ["Ga", 0.8333, 0.1667, 0.219], ["N", 0.1667, 0.6667, 0.2325], ["N", 0.3333, 1.0, 0.2325], ["N", 0.1667, 0.1667, 0.2325], ["N", 0.3333, 0.5, 0.2325], ["N", 0.5, 0.8333, 0.2325], ["N", 0.5, 0.3333, 0.2325], ["N", 0.6667, 0.6667, 0.2325], ["N", 0.8333, 1.0, 0.2325], ["N", 0.6667, 0.1667, 0.2325], ["N", 0.8333, 0.5, 0.2325], ["N", 0.0, 0.8333, 0.2325], ["N", 1.0, 0.3333, 0.2325], ["H", 0.3333, 1.0, 0.254], ["H", 0.1667, 0.1667, 0.254], ["H", 0.3333, 0.5, 0.254], ["H", 0.5, 0.8333, 0.254], ["H", 0.6667, 0.6667, 0.254], ["H", 0.6667, 0.1667, 0.254], ["H", 0.8333, 0.5, 0.254], ["H", 0.0, 0.8333, 0.254], ["H", 1.0, 0.3333, 0.254], ["O", 0.5916, 0.4227, 0.7508], ["O", 0.3851, 0.4549, 0.7709], ["O", 0.0761, 0.53, 0.6275], ["Be", 0.9099, 0.7226, 0.8557], ["Be", 0.3497, 0.6616, 0.6649], ["O", 0.1677, 0.1162, 0.915], ["Si", 0.2178, 0.0895, 0.7616], ["O", 0.1295, 0.9641, 0.7393], ["O", 0.4868, 0.8122, 0.6719], ["Si", 0.7629, 0.5428, 0.8071], ["O", 0.1988, 0.6539, 0.673], ["O", 0.7517, 0.5679, 0.6293], ["O", 0.9061, 0.2039, 0.7171], ["O", 0.9099, 0.1994, 0.774], ["O", 0.5778, 0.2523, 0.8715], ["O", 0.1823, 0.3831, 0.7113], ["O", 0.0029, 0.7066, 0.8763], ["Be", 0.4684, 0.9673, 0.7377], ["Be", 0.7282, 0.7061, 0.945], ["Si", 0.328, 0.5164, 0.9491], ["Si", 0.1904, 0.9125, 0.7142], ["Si", 0.0249, 0.3481, 0.7032], ["O", 0.6563, 0.1262, 0.8333], ["O", 0.3657, 0.6846, 0.8649], ["O", 0.3471, 0.9593, 0.7225], ["O", 0.8428, 0.4328, 0.8707], ["Be", 0.6465, 0.1669, 0.6359], ["O", 0.7029, 0.3892, 0.826], ["Si", 0.5315, 0.1082, 0.8558], ["Be", 0.6995, 0.6481, 0.8872], ["Si", 0.0498, 0.0832, 0.8122], ["Si", 0.8519, 0.0048, 0.9507], ["O", 0.3724, 0.0648, 0.914], ["Si", 0.5556, 0.1297, 0.6901], ["O", 0.3501, 0.5208, 0.6686], ["Si", 0.513, 0.8262, 0.7828], ["Si", 0.0409, 0.1299, 0.9021], ["O", 0.2051, 0.8375, 0.6342], ["O", 0.5274, 0.8422, 0.8182], ["Si", 0.2804, 0.9896, 0.652], ["Si", 0.3133, 0.5258, 0.7881], ["O", 0.867, 0.5383, 0.9179], ["O", 0.9956, 0.0588, 0.871], ["Si", 0.4771, 0.3235, 0.7277], ["Si", 0.6917, 0.4077, 0.8614], ["Be", 0.6079, 0.4255, 0.6333], ["O", 0.3207, 0.0867, 0.7859], ["Si", 0.8028, 0.8906, 0.6511], ["O", 0.5436, 0.0031, 0.6269], ["O", 0.5634, 0.7962, 0.9019], ["O", 0.9954, 0.5566, 0.965], ["O", 0.9111, 0.3547, 0.815], ["Be", 0.3977, 0.9562, 0.9039], ["O", 0.6122, 0.2883, 0.6267], ["O", 0.761, 0.6983, 0.7415], ["Be", 0.8966, 0.0535, 0.7046], ["Si", 0.8487, 0.5243, 0.9509], ["O", 0.6588, 0.84, 0.6307], ["O", 0.9948, 0.3292, 0.6686], ["O", 0.3214, 0.1548, 0.9615], ["Si", 0.3132, 0.4031, 0.6927], ["Si", 0.0538, 0.6188, 0.6906], ["O", 0.8339, 0.9764, 0.7357], ["O", 0.3642, 0.6851, 0.7781], ["O", 0.8103, 0.2096, 0.6272], ["O", 0.4006, 0.2984, 0.8235], ["O", 0.6059, 0.5306, 0.8026], ["O", 0.8142, 0.7852, 0.8696], ["O", 0.7126, 0.3817, 0.9614], ["Be", 0.6477, 0.9788, 0.8322], ["Be", 0.1546, 0.1179, 0.6784], ["O", 0.7201, 0.9575, 0.8587], ["O", 0.8141, 0.7673, 0.6651], ["O", 0.0942, 0.7478, 0.7117], ["O", 0.5427, 0.2427, 0.7096], ["O", 0.3258, 0.2143, 0.7405], ["Be", 0.5269, 0.4731, 0.7742], ["O", 0.3307, 0.8816, 0.9712], ["O", 0.9936, 0.0268, 0.9647], ["Be", 0.7655, 0.2857, 0.823], ["O", 0.9317, 0.5998, 0.6703], ["O", 0.2757, 0.2716, 0.6716], ["O", 0.6936, 0.1992, 0.6704], ["O", 0.6565, 0.6177, 0.9188], ["O", 0.2783, 0.0984, 0.6301], ["O", 0.8219, 0.5414, 0.7769], ["O", 0.8172, 0.6531, 0.962], ["Be", 0.5152, 0.855, 0.6385], ["O", 0.6469, 0.5199, 0.868], ["O", 0.4745, 0.5204, 0.9588], ["Si", 0.6058, 0.89, 0.6951], ["Be", 0.8826, 0.13, 0.7468], ["Si", 0.9634, 0.56, 0.8899], ["Be", 0.7503, 0.5651, 0.7525], ["Be", 0.325, 0.7828, 0.9484], ["O", 0.4684, 0.4315, 0.6287], ["O", 0.4301, 0.3317, 0.9191], ["O", 0.0779, 0.2875, 0.9009], ["O", 0.6448, 0.8082, 0.7735], ["O", 0.8858, 0.0289, 0.9176], ["O", 0.3927, 0.0572, 0.8376], ["O", 0.3385, 0.6599, 0.9622], ["O", 0.1836, 0.3589, 0.6286], ["Si", 0.7171, 0.8136, 0.7432], ["Be", 0.1392, 0.438, 0.9016], ["O", 0.4527, 0.4322, 0.709], ["O", 0.0577, 0.2287, 0.8196], ["O", 0.1893, 0.9826, 0.6813], ["O", 0.5945, 0.7857, 0.7194], ["O", 0.0103, 0.4827, 0.7107], ["Si", 0.0036, 0.3077, 0.798], ["Be", 0.463, 0.4538, 0.8207], ["O", 0.023, 0.0809, 0.6903], ["O", 0.3856, 0.5484, 0.8205], ["O", 0.5153, 0.9518, 0.766], ["O", 0.3424, 0.801, 0.9158], ["O", 0.7266, 0.838, 0.9592], ["Be", 0.4215, 0.6898, 0.8359], ["Be", 0.8384, 0.6484, 0.6569], ["Si", 0.3252, 0.1335, 0.8192], ["O", 0.5835, 0.0168, 0.7097], ["O", 0.8669, 0.6645, 0.8269], ["Be", 0.6151, 0.9234, 0.8835], ["O", 0.9359, 0.9905, 0.6316], ["O", 0.7598, 0.9669, 0.6788], ["O", 0.0926, 0.5394, 0.8967], ["O", 0.3207, 0.5463, 0.9146], ["Be", 0.5303, 0.4741, 0.9287], ["O", 0.1467, 0.4427, 0.7865], ["Be", 0.3235, 0.3883, 0.6443], ["Si", 0.3964, 0.7048, 0.8978], ["Si", 0.3257, 0.1693, 0.9273], ["O", 0.429, 0.0473, 0.6681], ["Be", 0.0885, 0.409, 0.6418], ["O", 0.7931, 0.1022, 0.9629], ["Be", 0.1932, 0.6821, 0.64], ["Si", 0.8583, 0.9372, 0.8564], ["O", 0.1634, 0.0598, 0.829], ["O", 0.3559, 0.7111, 0.63], ["Be", 0.8419, 0.2439, 0.6581], ["O", 0.0916, 0.0929, 0.7786], ["O", 0.8959, 0.9554, 0.8226], ["O", 0.5164, 0.9908, 0.8792], ["O", 0.1936, 0.3818, 0.9609]]}, "definitions": "The barrier for holes is the channel's valence edge less the insulator's, and that for electrons is the insulator's conduction edge less the channel's. By our own rule, the glass's valence edge passes over one filled level for every 20 anions, which in oxides usually puts it 0.2 to 0.7 eV under the highest, and with nitrogen can put it further. Its conduction edge passes over up to as many empty levels that are spread over fewer than ten atoms.", "run_times": ["r²SCAN and HSE06 on the channel's crystal (4 atoms): 11 s on 16 vCPUs (Intel Xeon).", "melt, quench and vibrations of the glass with PET-MAD, 6 runs (130 atoms): 3,384 to 3,526 s each on 4 vCPUs (AMD EPYC).", "r²SCAN relaxation of the glass in the DFT code, 6 runs (130 atoms): 120 to 765 s each on 16 vCPUs (AMD EPYC, Intel Xeon).", "levels of the glass in the DFT code, once with HSE06 and twice with dielectric-dependent PBE0, 6 runs (130 atoms): 273 to 659 s each on 16 vCPUs (AMD EPYC, Intel Xeon).", "melt and quench of the insulator on the channel with PET-MAD, 10 runs (312 atoms): 750 to 2,808 s each on 16 vCPUs (AMD EPYC, Intel Xeon).", "r²SCAN relaxation of the stack in the DFT code, 10 runs (402 atoms): 304 to 641 s each on 16 vCPUs (AMD EPYC, Intel Xeon)."]}